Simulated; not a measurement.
{"formula": "Li2PaUN4", "space_group": "I-4m2", "property": "electric field gradients and quadrupole couplings", "method": {"name": "r²SCAN", "program": "dft", "known_error": "In our tests on 74 crystals, none a known magnet or with a U, 83 quadrupole couplings lay typically 10% from the measured ones, but small ones can be far off, and in four salts with nearly degenerate d orbitals Fe's Mössbauer splittings were mostly 1.6 to 3 times too large."}, "notes": ["The gradients are for atoms at rest. Vzz is the tensor's principal value of largest size. A coupling is the size of eQVzz/h, for the isotope's tabulated quadrupole moment Q (Stone, IAEA, INDC(NDS)-0833, 2021). A site's number counts its element's sites in the structure's order.", "Spin–orbit coupling is left out, which can move the gradients at and beside Pa and U. In our tests it moved some heavy elements' by next to nothing, and Bi's in Bi₂Se₃ by over half.", "The gradients are those of the magnetic state, whose order, uneven filling of the orbitals or slight distortion can give a site a gradient or an asymmetry that the structure's symmetry forbids. Where it makes a site's atoms differ, the largest is given. An NQR line leaves out the hyperfine field of that order, which would split it.", "The remaining notes are on the crystal's structure and ground state.", "Few compounds of Pa have been made, so a missing competing phase is likelier than usual.", "A partly filled 5f shell has several states in r²SCAN, and a calculation can end in one that is up to 0.1 eV per atom above the lowest, with another gap and another ranking of the magnetic orders. In our tests against measurement, r²SCAN bound U₂N₃ too strongly, by 0.12 to 0.15 eV per atom, though it had UN's formation energy right.", "The ground state's moments on uranium are the spins alone, without the orbital moments that spin–orbit coupling brings. The real moments on uranium, and their order, may be quite different, or they may vanish.", "r²SCAN puts the filled 5f levels of uranium too high and the empty ones too low, so the real gap may be much wider than r²SCAN's.", "With spin–orbit coupling a gap in r²SCAN is usually too narrow, so it needn't be nearer the real one than the gap without.", "r²SCAN can choose the wrong magnetic order, or give one to a crystal that really has none."], "caution": "The crystal's structure or ground state is in some doubt; see the notes after the results.", "structure": {"cell": {"a": 4.4, "c": 11.259}, "sites": [["Li", "2a", 0, 0, 0], ["Li", "2c", 0, 0.5, 0.25], ["Pa", "2b", 0, 0, 0.5], ["U", "2d", 0, 0.5, 0.75], ["N", "4e", 0, 0, 0.2897], ["N", "4f", 0, 0.5, 0.5451]], "relaxed_in": "r²SCAN", "starting_structure": "a calculated one from the Alexandria database"}, "values": {"sites": {"Li1": {"Vzz_1e21_V_per_m2": 0.21, "asymmetry": 0.0, "isotope": "7Li", "quadrupole_coupling_size_MHz": 0.205, "highest_NQR_line_MHz": 0.102}, "Li2": {"Vzz_1e21_V_per_m2": 0.26, "asymmetry": 0.0, "isotope": "7Li", "quadrupole_coupling_size_MHz": 0.256, "highest_NQR_line_MHz": 0.128}, "Pa": {"Vzz_1e21_V_per_m2": null}, "U": {"Vzz_1e21_V_per_m2": null}, "N1": {"Vzz_1e21_V_per_m2": -2.07, "asymmetry": 0.61, "Vzz_axis": "at right angles to c (towards a neighbouring U)", "isotope": "14N", "quadrupole_coupling_size_MHz": 1.02, "highest_NQR_line_MHz": 0.925}, "N2": {"Vzz_1e21_V_per_m2": -2.25, "asymmetry": 0.8, "Vzz_axis": "at right angles to c", "isotope": "14N", "quadrupole_coupling_size_MHz": 1.11, "highest_NQR_line_MHz": 1.06}}}, "ground_state": {"method": "r²SCAN", "program": "dft", "energy_above_hull_meV_per_atom": 0, "magnetic_order": "ferromagnetic", "kind_of_order_is_decided_in_this_method": false}, "notes_on_the_results": {"notes": ["In 10²¹ V/m², Vzz comes out as −2.96 (asymmetry 0.00) at Pa and −4.55 (asymmetry 0.00) at U. That isn't given as a value, since the f shell may be partly filled, and this calculation can't be relied on for which of its orbitals are filled.", "By Löwdin's projections, N1's p orbital along the axis of Vzz holds 1.34 electrons, and the two across it 1.37 each on average; N2's p orbital along the axis of Vzz holds 1.35 electrons, and the two across it 1.37 each on average. These counts move charge from anions to cations, so they compare only between sites with like neighbours, and to about 0.03 electron. In our tests an imbalance of under 0.2 electron followed the gradient poorly.", "The remaining notes are on the crystal's structure and ground state.", "The magnetic order is undecided, since the lowest states are too close to rank with confidence.", "The gap depends on the order: in r²SCAN and on the same k-points, another state, with opposed spins and no net moment, has a gap that is 0.32 eV wider."]}, "run_times": {"this_property": ["r²SCAN single point with electric field gradients (8 atoms, 576 k-points, spin-polarised): 47 s on 4 vCPUs (AMD EPYC).", "r²SCAN single point (8 atoms, 576 k-points, spin-polarised): 31 s on 4 vCPUs (AMD EPYC).", "Together these used 5.2 vCPU-minutes."]}}